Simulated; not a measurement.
{"material": "amorphous P₀.₉Si₀.₁O₂.₄₅ on Si", "family": "amorphous insulators on silicon, germanium and other cubic channels", "design": {"channel": "Si", "host": "P", "guest": "Si", "share": 0.1, "nitrogen": 0}, "what": "one cell of amorphous P₀.₉Si₀.₁O₂.₄₅", "formula": "O76P28Si3", "method": "Quenched from the melt with the learned potential PET-MAD, which also gave the vibrations, and relaxed with its cell in r²SCAN (our DFT code). The gap with vibrations is from one snapshot, so its difference from the gap at rest is noisy. A gap is at Γ. It passes over one filled level for every 20 anions, and up to as many empty ones that are spread over fewer than ten atoms. The optical permittivity is from r²SCAN in VASP.", "check_against_measurements": {"summary": "This method failed its check, against internal photoemission from one group on 12 channels and photoemission from seven groups on silicon. Between channels, a change in the insulator's conduction edge over the channel's valence edge was 0.68 eV off (root mean square), where 0.5 was allowed and predicting no change gives 0.70. A change of insulator was 0.69 eV off for electrons, against 0.64, and 0.87 for holes, against 0.92. Without silica, both were about twice as far off as predicting no change. Against internal photoemission, the conduction edges of insulators other than silica lay 0.5 eV too low on silicon, on average, and 0.5 eV too high on germanium. Barriers for holes were 0.7 eV too high on average, and Al₂O₃'s and HfO₂'s on silicon 0.9 to 2.3 eV too high. Nine of the alloy channels weren't compared, SiGe among them. The channel's gap, which the barrier for electrons subtracts, is unchecked, as are the density, the permittivity and the bonds.", "properties": {}}, "caveats": ["By our own rule, a cell is partly crystallised if its cations' strongest Bragg peak is over half a perfect crystal's. Glassy ones have 0.15 to 0.4 of it, and some lie between.", "The hybrid's gaps of these glasses can miss those of real films by about 2 eV either way. Silica's is 9.9 eV against a measured 8.9 (Afanas'ev and Stesmans, 2000)."], "quench_ps": 14.1, "partly_crystallised": false, "density_g_cm3": 1.924, "optical_permittivity_zz": 1.999, "gap_ev": {"r2scan": 4.783, "hse06": 5.953, "dielectric_dependent_pbe0": 9.483, "dielectric_dependent_pbe0_with_vibrations": 8.774}, "cations": {"P": {"anions_around": 4.0, "median_bond_angstrom": 1.579}, "Si": {"anions_around": 4.333, "median_bond_angstrom": 1.651}}, "largest_force_left_ev_angstrom": 0.984, "structure_from_learned_potential": {"lattice_angstrom": [[12.818, 0.0, 0.0], [0.0, 12.818, 0.0], [0.0, 0.0, 12.818]], "sites_fractional": [["O", 0.7295, 0.9022, 0.3797], ["O", 0.5119, 0.7088, 0.4452], ["O", 0.9383, 0.1752, 0.2916], ["O", 0.3395, 0.6241, 0.2258], ["O", 0.1079, 0.2099, 0.4435], ["O", 0.5897, 0.1996, 0.027], ["O", 0.7297, 0.3633, 0.4961], ["O", 0.4124, 0.6178, 0.6036], ["P", 0.7692, 0.4174, 0.9151], ["O", 0.7932, 0.9221, 0.9218], ["P", 0.4868, 0.2273, 0.0981], ["O", 0.617, 0.8364, 0.9811], ["O", 0.4537, 0.1268, 0.8198], ["Si", 0.4562, 0.4981, 0.6363], ["O", 0.3987, 0.2826, 0.0559], ["O", 0.5989, 0.3624, 0.3565], ["P", 0.2622, 0.7194, 0.9349], ["O", 0.2755, 0.7947, 0.0267], ["O", 0.8559, 0.3559, 0.6553], ["O", 0.8359, 0.7662, 0.2708], ["P", 0.6503, 0.1206, 0.5698], ["P", 0.7538, 0.7485, 0.1821], ["P", 0.81, 0.6257, 0.0043], ["O", 0.5976, 0.169, 0.4822], ["O", 0.1245, 0.4504, 0.0447], ["O", 0.8842, 0.2328, 0.479], ["P", 0.129, 0.6776, 0.3866], ["O", 0.768, 0.8359, 0.1013], ["O", 0.0863, 0.5282, 0.8628], ["O", 0.5225, 0.5129, 0.5155], ["P", 0.1898, 0.7995, 0.7397], ["O", 0.4145, 0.3808, 0.3091], ["O", 0.2427, 0.7325, 0.3757], ["O", 0.5676, 0.2754, 0.7395], ["O", 0.7606, 0.2606, 0.3325], ["O", 0.6606, 0.7591, 0.2611], ["P", 0.1681, 0.5143, 0.9636], ["O", 0.3997, 0.3864, 0.594], ["O", 0.0734, 0.7834, 0.6893], ["P", 0.5893, 0.0789, 0.0654], ["O", 0.3504, 0.6782, 0.8777], ["O", 0.4023, 0.2508, 0.4534], ["O", 0.3182, 0.3142, 0.7931], ["Si", 0.8043, 0.2855, 0.5625], ["P", 0.7892, 0.9812, 0.4605], ["P", 0.0901, 0.4864, 0.75], ["P", 0.5378, 0.9106, 0.9092], ["O", 0.884, 0.9378, 0.5029], ["O", 0.5676, 0.9054, 0.8006], ["O", 0.3629, 0.5782, 0.4205], ["Si", 0.1115, 0.6758, 0.6299], ["O", 0.6918, 0.3965, 0.8218], ["P", 0.3041, 0.4262, 0.797], ["P", 0.7206, 0.3725, 0.3728], ["O", 0.201, 0.4567, 0.7227], ["O", 0.4216, 0.195, 0.6342], ["O", 0.7454, 0.5372, 0.9483], ["O", 0.0402, 0.7205, 0.3323], ["O", 0.5557, 0.0203, 0.9634], ["O", 0.7919, 0.0819, 0.3912], ["O", 0.9213, 0.6111, 0.0138], ["O", 0.7419, 0.1889, 0.6169], ["P", 0.5269, 0.3866, 0.2571], ["P", 0.911, 0.339, 0.7634], ["O", 0.7693, 0.724, 0.943], ["O", 0.7739, 0.3464, 0.0018], ["O", 0.249, 0.2632, 0.5726], ["O", 0.0239, 0.387, 0.7398], ["O", 0.2455, 0.8949, 0.7185], ["O", 0.7016, 0.0094, 0.5458], ["P", 0.463, 0.6169, 0.4895], ["O", 0.2991, 0.9892, 0.0411], ["O", 0.6777, 0.0338, 0.1195], ["O", 0.4269, 0.8626, 0.1394], ["O", 0.3337, 0.2005, 0.2729], ["O", 0.7535, 0.6438, 0.1205], ["O", 0.5493, 0.4816, 0.2009], ["O", 0.2692, 0.4732, 0.9057], ["O", 0.0497, 0.5714, 0.6772], ["P", 0.5698, 0.3866, 0.7985], ["O", 0.8703, 0.4293, 0.8405], ["O", 0.174, 0.7702, 0.8598], ["P", 0.3583, 0.8924, 0.0528], ["O", 0.4846, 0.1051, 0.1308], ["P", 0.1581, 0.3052, 0.4788], ["O", 0.9112, 0.2341, 0.8038], ["O", 0.7475, 0.7123, 0.4497], ["O", 0.3811, 0.5016, 0.7486], ["O", 0.1118, 0.3996, 0.5241], ["O", 0.1904, 0.6305, 0.9906], ["P", 0.2955, 0.625, 0.3293], ["P", 0.3659, 0.2772, 0.5659], ["P", 0.3424, 0.2853, 0.3462], ["P", 0.5, 0.1715, 0.7283], ["O", 0.5821, 0.0974, 0.67], ["P", 0.7423, 0.7812, 0.3617], ["O", 0.5062, 0.3976, 0.891], ["O", 0.7716, 0.4615, 0.326], ["O", 0.1084, 0.6629, 0.507], ["O", 0.5414, 0.2792, 0.1979], ["O", 0.4292, 0.875, 0.942], ["O", 0.2468, 0.3462, 0.391], ["P", 0.738, 0.8415, 0.9764], ["O", 0.1815, 0.57, 0.3478], ["P", 0.8563, 0.1882, 0.3665], ["O", 0.5625, 0.4626, 0.7042], ["O", 0.2263, 0.6906, 0.6852]]}, "structure_after_r2scan": {"lattice_angstrom": [[12.291, 0.521, -0.186], [0.521, 12.444, -0.121], [-0.186, -0.121, 12.256]], "sites_fractional": [["O", 0.7275, 0.8498, 0.3969], ["O", 0.5946, 0.7232, 0.5062], ["O", 0.9505, 0.0983, 0.2885], ["O", 0.4233, 0.6953, 0.277], ["O", 0.0549, 0.3144, 0.4489], ["O", 0.5886, 0.1795, 0.0102], ["O", 0.7529, 0.3319, 0.4955], ["O", 0.4755, 0.6487, 0.6594], ["P", 0.7995, 0.3395, 0.9122], ["O", 0.7498, 0.816, 0.9407], ["P", 0.4812, 0.2245, 0.0784], ["O", 0.5433, 0.7903, 0.9592], ["O", 0.4327, 0.122, 0.8208], ["Si", 0.4681, 0.5108, 0.6471], ["O", 0.3915, 0.2901, 0.0299], ["O", 0.6092, 0.3501, 0.352], ["P", 0.25, 0.7438, 0.9508], ["O", 0.2598, 0.813, 0.0542], ["O", 0.8891, 0.293, 0.6637], ["O", 0.8298, 0.7303, 0.2601], ["P", 0.6439, 0.1017, 0.5716], ["P", 0.7316, 0.681, 0.1989], ["P", 0.7825, 0.5617, 0.0055], ["O", 0.593, 0.1584, 0.4787], ["O", 0.0966, 0.4775, 0.0346], ["O", 0.8924, 0.1623, 0.482], ["P", 0.1512, 0.7345, 0.3649], ["O", 0.6676, 0.7568, 0.1193], ["O", 0.0649, 0.5676, 0.847], ["O", 0.5106, 0.5344, 0.5162], ["P", 0.1915, 0.8483, 0.7456], ["O", 0.415, 0.3961, 0.3], ["O", 0.2513, 0.813, 0.3644], ["O", 0.5485, 0.2655, 0.7385], ["O", 0.7746, 0.2236, 0.3221], ["O", 0.6703, 0.6721, 0.3085], ["P", 0.1441, 0.5429, 0.9567], ["O", 0.4136, 0.3951, 0.59], ["O", 0.0722, 0.8473, 0.6844], ["P", 0.5867, 0.0585, 0.0602], ["O", 0.3451, 0.692, 0.8982], ["O", 0.3887, 0.2606, 0.4397], ["O", 0.3197, 0.3282, 0.7861], ["Si", 0.8208, 0.2385, 0.5661], ["P", 0.787, 0.9415, 0.4642], ["P", 0.0729, 0.5359, 0.7247], ["P", 0.4908, 0.9018, 0.8974], ["O", 0.8921, 0.9069, 0.5133], ["O", 0.507, 0.8915, 0.7815], ["O", 0.3881, 0.707, 0.4833], ["Si", 0.1126, 0.7375, 0.6151], ["O", 0.7111, 0.337, 0.8157], ["P", 0.2939, 0.4438, 0.7914], ["P", 0.7383, 0.3426, 0.367], ["O", 0.1867, 0.4793, 0.7101], ["O", 0.3984, 0.1959, 0.6253], ["O", 0.7563, 0.4425, 0.9845], ["O", 0.0637, 0.7459, 0.2837], ["O", 0.5629, 0.9881, 0.9562], ["O", 0.781, 0.0343, 0.3783], ["O", 0.885, 0.5949, 0.9711], ["O", 0.7408, 0.1614, 0.6272], ["P", 0.5326, 0.3866, 0.2487], ["P", 0.9691, 0.3444, 0.7463], ["O", 0.6748, 0.6292, 0.962], ["O", 0.824, 0.2429, 0.973], ["O", 0.2332, 0.3119, 0.5577], ["O", 0.9794, 0.4629, 0.6933], ["O", 0.2498, 0.943, 0.7353], ["O", 0.6947, 0.982, 0.5482], ["P", 0.5052, 0.6614, 0.537], ["O", 0.2507, 0.0147, 0.0844], ["O", 0.6768, 0.0153, 0.1289], ["O", 0.4293, 0.891, 0.1407], ["O", 0.3277, 0.2213, 0.2439], ["O", 0.7666, 0.5746, 0.1378], ["O", 0.5598, 0.482, 0.194], ["O", 0.2538, 0.4932, 0.9035], ["O", 0.0477, 0.6354, 0.6562], ["P", 0.5827, 0.3693, 0.8046], ["O", 0.8952, 0.3839, 0.8464], ["O", 0.1686, 0.811, 0.866], ["P", 0.3315, 0.9237, 0.074], ["O", 0.4735, 0.1022, 0.1163], ["P", 0.1456, 0.3816, 0.4654], ["O", 0.0742, 0.2879, 0.7736], ["O", 0.8298, 0.6694, 0.4665], ["O", 0.3753, 0.5183, 0.7482], ["O", 0.1378, 0.4946, 0.5028], ["O", 0.1676, 0.6593, 0.9939], ["P", 0.3433, 0.711, 0.3606], ["P", 0.3571, 0.2963, 0.5578], ["P", 0.3339, 0.3052, 0.3258], ["P", 0.4794, 0.1643, 0.7269], ["O", 0.5679, 0.0818, 0.6692], ["P", 0.7688, 0.7271, 0.3813], ["O", 0.5314, 0.3993, 0.9064], ["O", 0.7913, 0.4286, 0.3188], ["O", 0.1106, 0.7388, 0.4857], ["O", 0.5418, 0.2766, 0.1825], ["O", 0.3759, 0.9208, 0.9419], ["O", 0.2296, 0.3739, 0.3617], ["P", 0.6643, 0.7586, 0.9835], ["O", 0.2427, 0.633, 0.3579], ["P", 0.8624, 0.1285, 0.3598], ["O", 0.5784, 0.4528, 0.7117], ["O", 0.2325, 0.7374, 0.6795]]}, "run_times": ["r²SCAN and HSE06 on the channel's crystal in our DFT code (8 atoms): 26 s on 16 vCPUs (Intel Xeon).", "melt, quench and vibrations of the glass with PET-MAD, 6 runs (107 atoms): 1,215 to 2,774 s each on 4 vCPUs (AMD EPYC, Intel Xeon).", "r²SCAN relaxation of the glass in our DFT code, 6 runs (107 atoms): 667 to 1,378 s each on 16 vCPUs (AMD EPYC, Intel Xeon).", "levels of the glass in our DFT code, once with HSE06 and twice with dielectric-dependent PBE0, 6 runs (107 atoms): 243 to 469 s each on 16 vCPUs (AMD EPYC, Intel Xeon).", "melt and quench of the insulator on the channel with PET-MAD, 10 runs (228 atoms): 528 to 1,552 s each on 16 vCPUs (AMD EPYC, Intel Xeon).", "r²SCAN relaxation of the stack in our DFT code, 10 runs (228 atoms): 185 to 656 s each on 16 vCPUs (AMD EPYC, Intel Xeon)."]}